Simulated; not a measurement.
{"formula": "HfCuZn11", "space_group": "C2/m", "property": "relaxed structure and formation energy", "method": {"name": "r²SCAN", "program": "dft", "known_error": "On alloys and other crystals with few anions or none in our tests, it missed measured formation enthalpies by 0.05 eV per atom and volumes by 1.5% on average. Its competing phases and elements may have used any of our builds. Put on one zero, their energies agreed within 0.13 meV per atom in nine of ten, but about one magnetic run in fifty ended in another state."}, "notes": ["A learned potential took the relaxation's first steps, and DFT finished it. No distortion of lower symmetry was looked for, except any that an order of spins or orbitals brings, so the crystal may be unstable against one.", "The values with spin–orbit coupling rest on a further run, with no atom moved. All the others leave it out.", "The hull is built from a list of measured and predicted phases of these elements, in the same method. Most of those were relaxed by a learned potential and then loosely by DFT, which in a few left the potential's cell as it was.", "In our tests the cohesive energies of 22 transition metals missed by 0.4 eV per atom on average, and a compound carries its elements' errors in proportion.", "The states at the Fermi level are averaged over about 0.1 eV.", "A label such as Zn1 counts that element's sites, in the structure's order.", "The formation energy is relative to hcp Hf, fcc Cu and hcp Zn.", "Our list of phases has no other structure of this formula, so none was compared."], "values": {"formation_energy_eV_per_atom": -0.134, "energy_above_hull_meV_per_atom": 3, "cohesive_energy_eV_per_atom": 2.17, "band_gap_eV": 0.0, "states_at_fermi_level_per_eV_per_atom": 0.19, "unenhanced_sommerfeld_coefficient_mJ_per_K2_per_mol_of_atoms": 0.45, "density_g_per_cm3": 8.63, "volume_Å3_per_atom": 14.22, "magnetic_order": "none", "formation_energy_with_spin_orbit_eV_per_atom": -0.133, "band_gap_with_spin_orbit_eV": 0.0, "states_at_fermi_level_with_spin_orbit_per_eV_per_atom": 0.19, "dimensions_of_bonding": 3, "is_polar": false, "nearest_neighbours_Å": {"Cu–Zn": 2.48, "Zn–Zn": 2.51, "Hf–Zn": 3.0}, "neighbours": {"Hf": "18 Zn at 3.00 to 3.29 Å and 2 Cu at 3.28 Å", "Cu": "10 Zn (4 at 2.48, 2 at 2.51 and 4 at 2.59 Å) and 2 Hf at 3.28 Å [icosahedron]", "Zn1": "8 Zn (4 at 2.51 and 4 at 2.62 Å), 2 Cu at 2.51 Å and 2 Hf at 3.28 Å [icosahedron]", "Zn2": "10 Zn at 2.51 to 2.68 Å and 2 Hf at 3.29 Å [icosahedron]", "Zn3": "1 Cu at 2.48 Å, 9 Zn at 2.51 to 2.83 Å and 2 Hf at 3.09 and 3.11 Å [distorted icosahedron]", "Zn4": "12 Zn at 2.58 to 3.14 Å, 1 Cu at 2.59 Å and 1 Hf at 3.00 Å"}, "lowest_mixture_of_other_formulas": [{"formula": "Hf5Zn39", "space_group": "C2/m", "share_of_atoms": 0.557, "formation_energy_eV_per_atom": -0.155, "structure_is_by_analogy": true}, {"formula": "HfCu2Zn20", "space_group": "Fd-3m", "share_of_atoms": 0.315, "formation_energy_eV_per_atom": -0.11, "structure_is_by_analogy": true}, {"formula": "Cu5Zn8", "space_group": "I-43m", "share_of_atoms": 0.129, "formation_energy_eV_per_atom": -0.126, "structure_is_from": "the Materials Project"}], "energy_above_that_mixture_meV_per_atom": 3}, "structure": {"cell": {"a": 5.024, "b": 12.143, "c": 6.555, "beta": 112.38}, "sites": [["Hf", "2a", 0, 0, 0], ["Cu", "2d", 0, 0.5, 0.5], ["Zn", "2c", 0, 0, 0.5], ["Zn", "4e", 0.25, 0.25, 0], ["Zn", "8j", 0.1033, 0.3948, 0.2138], ["Zn", "8j", 0.1848, 0.1731, 0.3535]], "relaxed_in": "r²SCAN", "before_relaxation": {"source": "a calculated one from the Alexandria database", "space_group": "C2/m", "cell": {"a": 5.164, "b": 12.271, "c": 6.64, "beta": 112.8}, "sites": [["Hf", "2a", 0, 0, 0], ["Cu", "2d", 0, 0.5, 0.5], ["Zn", "2c", 0, 0, 0.5], ["Zn", "4e", 0.25, 0.25, 0], ["Zn", "8j", 0.1027, 0.3946, 0.2141], ["Zn", "8j", 0.1848, 0.1728, 0.3526]]}}, "notes_on_the_results": {"notes": ["The relaxed crystal is itself among the listed phases, one from Alexandria.", "No lower state came from starting with parallel or opposed spins."]}, "run_times": {"relaxation_and_ground_state": ["The learned potential PET-MAD, first guess at the structure, which DFT may not use (13 atoms): 13 s on 4 vCPUs (AMD EPYC).", "r²SCAN single point, 2 runs (13 atoms): 20 s (192 k-points, light settings) and 28 s (48 k-points, spin-polarised) on 4 vCPUs.", "r²SCAN single point, 8 runs: from 12 s (13 atoms, 192 k-points, spin-polarised, light settings) to 34 s (26 atoms, 96 k-points, spin-polarised, light settings) on 16 vCPUs (AMD EPYC), summing to 2.7 min.", "r²SCAN relaxation, 2 runs (13 atoms, 4 steps): 15 s (240 k-points) and 24 s (480 k-points) on 16 vCPUs (AMD EPYC).", "r²SCAN single point with band energies (13 atoms, 288 k-points, bands at 368 k-points): 22 s on 16 vCPUs (AMD EPYC).", "r²SCAN single point with density of states (13 atoms, 108 k-points, 864-point k-mesh for the density of states): 14 s on 16 vCPUs (AMD EPYC).", "r²SCAN+SOC single point with density of states (13 atoms, 108 k-points, 864-point k-mesh for the density of states): 77 s on 16 vCPUs (AMD EPYC).", "Together these used 88 vCPU-minutes."]}}